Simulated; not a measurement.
{"formula": "NaNiAlF6", "space_group": "P4_2nm", "property": "Bader charges", "method": {"name": "r²SCAN+U (U = 2.4 eV on Ni), with Bader's analysis of the density", "program": "our DFT code", "known_error": "In our tests on over 100 crystals, our DFT code's and VASP's mean charges of an element differed by 0.01 e in the median, and by about 0.3 e at most, in perchlorates, where our DFT code's match a calculation with all the electrons."}, "notes": ["A Bader charge is not an oxidation state: in a salt it's usually smaller, and in an alloy it also counts how the atoms share the space.", "Our own script averages the atoms' charges, and gives any maximum of the density on a bond between two like atoms of a non-metal or metalloid to those atoms.", "The remaining notes are on the crystal's structure and ground state.", "In our tests on five chlorides and bromides, the gap in r²SCAN with a U was up to 1.5 eV too narrow. We have tested no fluoride, whose gap may be several eV too narrow.", "r²SCAN+U can choose the wrong magnetic order, or give one to a crystal that really has none."], "caution": "The crystal's structure or ground state is in some doubt; see the notes after the results.", "values": {"mean_charges_e": {"Na": 0.9, "Ni": 1.53, "Al": 2.64, "F": -0.84}, "mean_basin_volumes_Å3": {"Na": 7.2, "Ni": 9.1, "Al": 3.1, "F": 13.5}}, "structure": {"cell": {"a": 4.691, "c": 9.097}, "sites": [["Na", "2a", 0, 0, 0], ["Ni", "2a", 0, 0, 0.3283], ["Al", "2a", 0, 0, 0.6657], ["F", "4c", 0.1763, 0.1763, 0.512], ["F", "4c", 0.1972, 0.1972, 0.8046], ["F", "4c", 0.2259, 0.2259, 0.1769]], "relaxed_in": "r²SCAN+U (U = 2.4 eV on Ni)", "starting_structure": "a calculated one from the Alexandria database"}, "ground_state": {"method": "r²SCAN+U", "program": "our DFT code", "energy_above_hull_meV_per_atom": 27, "magnetic_order": "antiferromagnetic", "kind_of_order_is_decided_in_this_method": false}, "notes_on_the_results": {"notes": ["The remaining notes are on the crystal's structure and ground state.", "The magnetic order is undecided, since the lowest states are too close to rank with confidence.", "The gap depends on the order: in r²SCAN+U and on the same k-points, another state, with a net moment of 2.0 μB per formula unit, has a gap that is 0.12 eV narrower."]}, "run_times": {"this_property": ["Our DFT code, r²SCAN+U single point with Bader charges (36 atoms, 96 k-points, spin-polarised): 36 s on 16 vCPUs (AMD EPYC)."]}}